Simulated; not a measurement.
{"formula": "ErPt2Si2", "space_group": "I4/mmm", "property": "optical response and colour of a metal", "method": {"name": "r²SCAN", "program": "our DFT code", "known_error": "In our tests on 21 metals, its reflectance near 633 nm missed the measured one by 4 percentage points in the median, but by 19 to 28 in copper, TiN and AuAl₂, and in an earlier test by 38 in VN."}, "notes": ["The spectrum is that of independent particles, without local fields or spin–orbit coupling. The free electrons' damping isn't calculated, but taken as 0.1 eV. The transitions between bands are smeared by 0.1 eV, and their lifetimes, which would smooth peaks and dips, are left out.", "A reflectance is a flat surface's at normal incidence, and the colour is that of its mirror reflection in daylight. They and ε are means over polarisations. The film is free-standing and has that mean ε, and the sunlight is AM1.5G. The sphere is far smaller than the wavelength, and a value for a range is a mean over photon energy.", "The 4f electrons of Er are held in the core, so every transition from or to them is missing.", "The lowest plasmon is taken as the first energy at which ε₁ rises through zero with an ε₂ under 2, or under 5 if that zero is sharp. The strongest peak of energy loss can lie far higher. Over 8 eV ε₁ often grazes zero, so the plasmon can be many eV wide, and another zero could have counted. Its energy hasn't been tested against measurement.", "The remaining notes are on the crystal's structure and ground state.", "Er is calculated as trivalent, with its 4f electrons held in the core, so their moment and levels are left out. Its PAW file is pslibrary's, regenerated with an added f projector that was set by agreement with VASP.", "The ground state's values with spin–orbit coupling are our DFT code's without it, plus the changes that VASP finds in r²SCAN, since our DFT code can't add it with our PAW files that hold 4f electrons in the core."], "caution": "The crystal's structure or ground state is in some doubt; see the notes after the results.", "structure": {"cell": {"a": 4.152, "c": 9.785}, "sites": [["Er", "2a", 0, 0, 0], ["Pt", "4d", 0, 0.5, 0.25], ["Si", "4e", 0, 0, 0.3823]], "relaxed_in": "r²SCAN", "starting_structure": "a calculated one from the Materials Project"}, "values": {"unscreened_plasma_energy_of_free_electrons_eV": 5.22, "least_unscreened_plasma_energy_over_polarisations_eV": 4.81, "polarisation_of_plasmon_and_onset": "along c", "lowest_plasmon_eV": 16.95, "interband_onset_eV": null, "reflectance_percent": {"450 nm": 44, "550 nm": 50, "633 nm": 53, "650 nm": 56}, "permittivity_at_633_nm": {"ε1": -3.5, "ε2": 12}, "interband_ε2": {"0.5 eV": 39, "0.75 eV": 40, "1 eV": 29, "1.25 eV": 22, "1.5 eV": 19, "2 eV": 12, "3 eV": 11, "5 eV": 7.8}, "plasmonic_quality_−ε1/ε2_at_633_nm": 0.28, "colour_CIELAB": {"L*": 76, "a*": -1, "b*": 6, "C*": 6}, "sunlight_absorbed_by_an_opaque_piece_percent": 41, "daylight_through_a_10_nm_film_percent": 34, "width_of_hyperbolic_range_eV": 0.0, "absorption_of_a_small_sphere_in_water_um2_per_um3": {"400 to 700 nm": 22, "700 to 1350 nm": 5.8}, "mean_interband_ε2_from_800_to_2500_nm": 30}, "ground_state": {"method": "r²SCAN", "program": "our DFT code", "energy_above_hull_meV_per_atom": 67, "magnetic_order_without_4f_moments": "none"}, "notes_on_the_results": {"notes": ["The free electrons' plasma energy is 5.22 eV (4.8 across c and 5.9 along c). The plasmon is given for light polarised along c, where the crystal conducts best. That polarisation's ε₁ first rises through zero at 2.88 eV, but with an ε₂ of 5.3 that is too damped to count as a plasmon. The lowest zero that is sharp, or has little loss, is the plasmon at 16.95 eV.", "Up to 8 eV, the mean ε₂ of the transitions between bands has a local peak of 8.8 at 4.2 eV. For light polarised along c, the ε₂ of the transitions between bands is already over 1 at 0.3 eV, the lowest energy that is looked at, so no onset is given. A clear window, in which it stays under 1 just above the plasmon, is looked for only where the plasmon lies under 5 eV.", "At 633 nm, by axis, ε is −1.8 + 13i across c and −7.0 + 11i along c. Depending on the polarisation, it reflects 49% across c and 60% along c, a contrast of 11 points.", "The absorption of a small sphere of it in water has no strong, clear peak between 0.5 and 5 eV, but rises to 45 μm² per μm³ by 5 eV. The sphere's plasmon needs ε₁ near −3.5 and a small ε₂.", "From 2.03 eV to 3.56 eV, ε₁ is negative for one polarisation and positive for another, and that is the widest of several such stretches. But to count as hyperbolic it has to be larger in size than ε₂ in both, and no such range is 0.05 eV wide. Within that stretch it comes nearest at 3.32 eV, where ε is −2.2 + 9.6i across c and 2.2 + 5.0i along c.", "The remaining notes are on the crystal's structure and ground state.", "The crystal lies 67 meV per atom above another structure of this formula, one from the Materials Project in space group P4/nmm."]}, "run_times": {"this_property": ["Our DFT code, r²SCAN single point with independent-particle optics (5 atoms, 864 k-points, 70 bands, k·p interpolation between the k-points): 48 s on 4 vCPUs (AMD EPYC)."]}}